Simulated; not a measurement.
{"formula": "Ni2ScTaO6", "space_group": "R3", "property": "phonon spectrum", "method": {"name": "harmonic phonons by finite displacements in r²SCAN+U", "program": "The DFT code for the forces and phonopy 4.13 for the interpolation, with our own scripts for the force constants and sums", "known_error": "In our tests of r²SCAN on magnetic insulators, mostly with a U, the highest optical frequency at Γ, without any longitudinal shift, was typically 1% from the measured one and at worst 35% (17 crystals), and the entropy, which lacks the spins' part, up to 22% too low (4)."}, "notes": ["The force constants are from frozen waves at 4 distinct wavevectors, on a superlattice that is at least 10 Å across.", "The LO–TO splitting is from Born charges and ε∞ found by perturbation theory with PBEsol+U, on the crystal as relaxed in PBEsol+U, with a U of 6.2 eV on Ni, so the longitudinal modes and the highest frequency are less sure than the rest.", "The optical frequencies at Γ are without the shift of the longitudinal modes.", "The sums over the modes are given whether or not the crystal survives to each temperature, and leave out anharmonicity, thermal expansion and the spins' part.", "The forces are those of its calculated ferrimagnetic order at 0 K.", "An instability between the calculated wavevectors could be missed, as could a weak one to a uniform strain.", "The Debye temperature is that of a Debye spectrum with the same mean frequency, and can lie far from the usual one, which rests on the sound waves.", "The dispersion's lines are in the reciprocal axes of the conventional cell, and run from Γ up to the wave that doubles the primitive cell. A point with * is interpolated, which is least sure for the lowest branches, and can make a real mode imaginary. At ζ = 0 the longitudinal modes have their shift for that direction.", "Wavevectors q are in the reciprocal axes of the conventional cell.", "The values leave out spin–orbit coupling.", "The remaining notes are on the crystal's structure and ground state.", "In our tests on oxides of divalent Mn or Ni, the gap in r²SCAN with a U was mostly too narrow, by up to 1.8 eV.", "r²SCAN+U can choose the wrong magnetic order, or give one to a crystal that really has none."], "values": {"has_imaginary_modes": false, "highest_frequency_cm-1": 784, "optical_frequencies_at_gamma_cm-1": [157, 181, 181, 216, 222, 222, 269, 269, 295, 295, 296, 317, 323, 323, 381, 381, 392, 425, 445, 445, 526, 557, 557, 561, 608, 608, 778], "highest_longitudinal_frequency_at_gamma_cm-1": 784, "frequencies_at_zone_boundary_cm-1": {"q = (0, 1/2, 1)": [97, 105, 119, 152, 163, 176, 188, 197, 225, 246, 279, 283, 305, 323, 331, 341, 345, 361, 402, 419, 436, 444, 484, 513, 539, 550, 573, 637, 711, 771], "q = (0, 0, 3/2)": [104, 104, 143, 143, 144, 175, 216, 234, 234, 264, 266, 266, 302, 302, 337, 337, 356, 386, 386, 389, 443, 443, 478, 555, 555, 557, 603, 603, 710, 782], "q = (1/2, 0, 1/2)": [106, 106, 132, 143, 157, 177, 212, 228, 237, 257, 269, 281, 294, 307, 314, 338, 353, 371, 389, 402, 428, 454, 466, 513, 549, 582, 593, 642, 707, 774]}, "dispersion_cm-1": {"(ζ, 0, 0)": {"ζ = 0": [0, 0, 0, 157, 181, 189, 216, 222, 224, 269, 277, 295, 296, 300, 317, 323, 338, 381, 392, 422, 425, 445, 515, 526, 557, 561, 587, 608, 726, 778], "ζ = 3/4*": [92, 101, 129, 158, 163, 178, 196, 215, 229, 261, 271, 282, 303, 314, 321, 341, 358, 364, 390, 414, 433, 446, 482, 525, 542, 571, 590, 620, 714, 775], "ζ = 3/2": [97, 105, 119, 152, 163, 176, 188, 197, 225, 246, 279, 283, 305, 323, 331, 341, 345, 361, 402, 419, 436, 444, 484, 513, 539, 550, 573, 637, 711, 771]}, "(ζ, ζ, 0)": {"ζ = 0": [0, 0, 0, 157, 181, 189, 216, 222, 224, 269, 277, 295, 296, 300, 317, 323, 338, 381, 392, 422, 425, 445, 515, 526, 557, 561, 587, 608, 726, 778], "ζ = 1/3*": [106, 116, 121, 148, 154, 171, 186, 210, 237, 262, 271, 283, 301, 314, 330, 341, 351, 378, 388, 418, 427, 445, 474, 487, 546, 562, 591, 647, 707, 773], "ζ = 1/2": [97, 105, 119, 152, 163, 176, 188, 197, 225, 246, 279, 283, 305, 323, 331, 341, 345, 361, 402, 419, 436, 444, 484, 513, 539, 550, 573, 637, 711, 771]}, "(0, 0, ζ)": {"ζ = 0": [0, 0, 0, 160, 181, 181, 221, 222, 222, 269, 269, 295, 295, 315, 323, 323, 381, 381, 385, 396, 444, 445, 445, 551, 557, 557, 608, 608, 704, 784], "ζ = 3/4*": [64, 65, 111, 159, 161, 175, 214, 216, 235, 269, 276, 286, 292, 308, 318, 341, 366, 375, 388, 396, 440, 450, 464, 552, 554, 558, 605, 608, 706, 784], "ζ = 3/2": [104, 104, 143, 143, 144, 175, 216, 234, 234, 264, 266, 266, 302, 302, 337, 337, 356, 386, 386, 389, 443, 443, 478, 555, 555, 557, 603, 603, 710, 782]}}, "density_of_states": {"bin_width_cm-1": 40, "percent_of_modes": [0, 1, 6, 8, 8, 8, 7, 10, 9, 7, 6, 5, 4, 5, 6, 3, 1, 3, 0, 3]}, "mean_frequency_cm-1": 358, "mean_frequency_by_element_cm-1": {"Ni": 216, "Sc": 282, "Ta": 171, "O": 449}, "debye_temperature_of_the_mean_frequency_K": 687, "widest_gap_cm-1": 57, "branch_groups": [{"branches": 9, "range_cm-1": [0, 239], "kinetic_energy_percent": {"Ni": 49, "Ta": 28, "O": 12, "Sc": 11}}, {"branches": 19, "range_cm-1": [246, 647], "kinetic_energy_percent": {"O": 79, "Sc": 10}}, {"branches": 1, "range_cm-1": [704, 726], "kinetic_energy_percent": {"O": 93}}, {"branches": 1, "range_cm-1": [770, 784], "kinetic_energy_percent": {"O": 98}}], "zero_point_energy_meV_per_atom": 66.6, "vibrational_free_energy_meV_per_atom": {"50 K": 67, "100 K": 65, "200 K": 58, "298 K": 42, "600 K": -40, "1000 K": -205}, "vibrational_entropy_J_per_K_mol_atoms": {"50 K": 0.8, "100 K": 3.7, "200 K": 11.4, "298 K": 18.2, "600 K": 33.3, "1000 K": 45.4}, "isochoric_heat_capacity_J_per_K_mol_atoms": {"50 K": 2.1, "100 K": 7.1, "200 K": 15.1, "298 K": 19.2, "600 K": 23.2, "1000 K": 24.3}, "isochoric_specific_heat_at_298_K_J_per_g_K": 0.436, "mean_on_site_force_constant_N_per_m": {"Ni": 185, "Sc": 246, "Ta": 479, "O": 214}, "rms_displacement_along_one_axis_at_298_K_Å": {"Ni": 0.067, "Sc": 0.065, "Ta": 0.056, "O": 0.072}, "rms_displacement_along_one_axis_at_0_K_Å": {"Ni": 0.039, "Sc": 0.04, "Ta": 0.027, "O": 0.053}, "rms_displacement_by_axis_at_298_K_Å": {"Ni": {"c": 0.069, "perpendicular to c": 0.066}, "Sc": {"c": 0.066, "perpendicular to c": 0.064}, "Ta": {"c": 0.057, "perpendicular to c": 0.056}, "O": {"c": 0.075, "perpendicular to c": 0.071}}}, "structure": {"cell": {"a": 5.157, "c": 14.142}, "sites": [["Ni", "3a", 0, 0, 0], ["Ni", "3a", 0, 0, 0.4987], ["Sc", "3a", 0, 0, 0.7046], ["Ta", "3a", 0, 0, 0.2012], ["O", "9b", 0.0266, 0.3435, 0.2649], ["O", "9b", 0.0371, 0.6679, 0.769]], "relaxed_in": "r²SCAN+U (U = 2.4 eV on Ni)", "starting_structure": "a calculated one from the Alexandria database"}, "ground_state": {"method": "r²SCAN+U", "program": "dft", "energy_above_hull_meV_per_atom": 39, "magnetic_order": "ferrimagnetic"}, "notes_on_the_results": {"notes": ["The zone's boundary is listed only where a wave doubles the cell. The softest mode there has 67% of its kinetic energy on Ta, 15% on Ni and 11% on O. Ta moves furthest.", "The remaining notes are on the crystal's structure and ground state.", "Its opposed Ni moments are equal, as in an antiferromagnet, and it counts as ferrimagnetic only because no symmetry relates their sites."]}, "run_times": {"this_property": ["r²SCAN+U single point, 21 runs (10 atoms, 128 k-points, spin-polarised): 28 to 64 s each on 4 vCPUs (Intel Xeon), summing to 16 min.", "r²SCAN+U single point, 72 runs (20 atoms, 64 k-points, spin-polarised): 15 to 49 s each on 16 vCPUs, summing to 33 min.", "PBEsol+U single point, 2 runs (10 atoms, spin-polarised): 14 s (98 k-points) and 19 s (7×7×7 k-mesh) on 4 vCPUs (Intel Xeon).", "PBEsol+U relaxation (10 atoms, 98 k-points, spin-polarised, 5 steps): 16 s on 4 vCPUs (Intel Xeon).", "PBEsol+U single point with band energies, 3 runs (10 atoms, 7×7×7 k-mesh, spin-polarised): from 44 s (bands at 30 k-points) to 61 s (bands at 93 k-points) on 4 vCPUs (Intel Xeon), summing to 2.5 min.", "PBEsol+U DFPT permittivity and Born charges with their ground state (10 atoms, 98 k-points, further k-points of its own for the field's response, spin-polarised): 32 s on 16 vCPUs (Intel Xeon).", "phonopy, phonon spectrum and thermal properties from given force constants (10 atoms): 4 s on 4 vCPUs (Intel Xeon).", "phonopy, phonon density of states from given force constants (10 atoms): 3 s on 4 vCPUs (Intel Xeon).", "phonopy, phonon dispersion from given force constants (10 atoms): 1 s on 4 vCPUs (Intel Xeon).", "Together these used 10 vCPU-hours."]}}